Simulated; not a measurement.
{"formula": "La4Ir2F", "space_group": "Fd-3m", "property": "Mössbauer parameters", "of": {"nucleus": "193Ir"}, "method": {"name": "r²SCAN", "program": "dft", "known_error": "These runs use the DFT code's usual PAW data, as the ground state did."}, "notes": ["The hyperfine field rests on the calculated magnetic order, leaves out its orbital and dipolar parts, which can be as large, and isn't given as a value. It has hardly been tested at this nucleus, and may be several times off.", "Spin–orbit coupling is left out, which can move the gradients at and beside Ir. In our tests it moved some heavy elements' by next to nothing, and Bi's in Bi₂Se₃ by over half.", "The gradients are those of the magnetic state, whose order, uneven filling of the orbitals or slight distortion can give a site a gradient or an asymmetry that the structure's symmetry forbids."], "caution": "The crystal's structure or ground state is in some doubt; see the notes after the results.", "values": {"sites": {"Ir": {"isomer_shift_mm_per_s": 3.51, "quadrupole_splitting_mm_per_s": 0.14, "Vzz_1e21_V_per_m2": 0.93, "asymmetry": 0, "Vzz_axis": "along ⟨111⟩", "contact_hyperfine_field_T": null}}}, "structure": {"origin_choice": 2, "cell": {"a": 11.743}, "sites": [["La", "32e", 0.2452, 0.2452, 0.2452], ["Ir", "16c", 0, 0, 0], ["F", "8b", 0.375, 0.375, 0.375]], "relaxed_in": "r²SCAN", "starting_structure": "a calculated one from the Alexandria database"}, "ground_state": {"method": "r²SCAN", "program": "dft", "energy_above_hull_meV_per_atom": 24, "magnetic_order": "ferromagnetic", "kind_of_order_is_decided_in_this_method": false}, "notes_on_the_results": {"notes": ["The parameters are for atoms at rest. Velocities are for the γ ray of 73 keV. The splitting has the sign of eQVzz, for the ground level's tabulated quadrupole moment Q of +751 mb (Stone, IAEA, INDC(NDS)-0833, 2021).", "At Ir the calculation gives a contact hyperfine field of +17.7 T, counted as positive along the crystal's net spin moment.", "By Löwdin's projections in the DFT code, Ir's d orbitals hold 8.13 electrons, and dxy + dx²−y² − (dxz + dyz)/2 − dz² is 0.00, with z along the axis of Vzz. These counts move charge from anions to cations, so they compare only between sites with like neighbours, and to about 0.03 electron. A positive imbalance makes Vzz more positive, but uneven p orbitals, which aren't counted, often outweigh it.", "The isomer shift is against Ir metal, from the density at the nucleus by a straight line that is fitted to the measured shifts of 7 sites. So few sites make the known error itself unsure, and five of them are complex ions, which we calculated in salts of our own choice.", "The remaining notes are on the crystal's structure and ground state.", "The magnetic order is undecided, since a rougher run with opposed spins, which are slight within the atomic spheres, ended near or below parallel spins and wasn't followed up. DFT often gives a metal weak moments that the real one lacks, so this one's may not be real."]}, "run_times": {"this_property": ["r²SCAN single point with electric field gradients (14 atoms, 8×8×8 k-mesh, spin-polarised): 4.1 min on 4 vCPUs (Intel Xeon).", "r²SCAN single point with electric field gradients on a coarser k-mesh as a check (14 atoms, 6×6×6 k-mesh, spin-polarised): 3.4 min on 4 vCPUs (Intel Xeon).", "r²SCAN single point (14 atoms, 6×6×6 k-mesh, spin-polarised): 1.9 min on 4 vCPUs (AMD EPYC).", "Together these used 37 vCPU-minutes."]}}